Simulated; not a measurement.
{"material": "amorphous Si₀.₆La₀.₄O₁.₈ on Ge", "family": "amorphous insulators on silicon, germanium and other cubic channels", "design": {"channel": "Ge", "host": "Si", "guest": "La", "share": 0.4, "nitrogen": 0}, "what": "band alignment of amorphous Si₀.₆La₀.₄O₁.₈ and Ge(001), as the mean of 10 stacks", "method": "A stack is periodic, with two abrupt interfaces on Ge(001), and has no native oxide, interlayer, hydrogen or fixed charge. The insulator has just enough extra anions to take the electrons of the faces' cut bonds. The insulator was melted and quenched between the faces by the learned potential PET-MAD, with every mass set to 25 u, under restraints that keep the channel whole, its back bonds free of anions, the anions apart and the film unpolarised. Then r²SCAN relaxed it for up to about eight steps at one k-point, with the channel's inner planes held, and lined up the two sides by the potentials at their atoms. The insulator's edges are medians over 6 cells of the glass alone, which PET-MAD quenched and r²SCAN relaxed. They are from PBE0 with 1/ε∞ of exact exchange, in one snapshot of PET-MAD's zero-point and 300 K vibrations. The channel's edges are HSE06's at r²SCAN's lattice, with the valence edge raised as spin–orbit coupling raises r²SCAN's. The code is our DFT code, but for the channel's lattice and spin–orbit shift and the glass's ε∞, which are VASP's. The optical permittivity is from r²SCAN in VASP.", "check_against_measurements": {"summary": "This method failed its check, against internal photoemission from one group on 12 channels and photoemission from seven groups on silicon. Between channels, a change in the insulator's conduction edge over the channel's valence edge was 0.68 eV off (root mean square), where 0.5 was allowed and predicting no change gives 0.70. A change of insulator was 0.69 eV off for electrons, against 0.64, and 0.87 for holes, against 0.92. Without silica, both were about twice as far off as predicting no change. Against internal photoemission, the conduction edges of insulators other than silica lay 0.5 eV too low on silicon, on average, and 0.5 eV too high on germanium. Barriers for holes were 0.7 eV too high on average, and Al₂O₃'s and HfO₂'s on silicon 0.9 to 2.3 eV too high. Nine of the alloy channels weren't compared, SiGe among them. The channel's gap, which the barrier for electrons subtracts, is unchecked, as are the density, the permittivity and the bonds.", "properties": {}}, "caveats": ["The potential feels no long-range field, and it sets where the ions near the interface end up, and so the interface's dipole. Melting eight pairs again in r²SCAN moved their mean barriers by up to 0.7 eV, and the standard errors leave that out.", "A stack has a gap if r²SCAN gives it over 0.3 eV at its one k-point. The others are averaged in, and the mean is unsound if they are the majority.", "By our own rule, a cell is partly crystallised if its cations' strongest Bragg peak is over half a perfect crystal's. Glassy ones have 0.15 to 0.4 of it, and some lie between.", "The hybrid's gaps of these glasses can miss those of real films by about 2 eV either way. Silica's is 9.9 eV against a measured 8.9 (Afanas'ev and Stesmans, 2000)."], "percent_of_stacks_with_a_gap": 100.0, "channel_gap_ev": 0.618, "values": {"electron_barrier_ev": 3.525, "hole_barrier_ev": 3.211, "insulator_gap_ev": 7.354, "density_g_cm3": 4.076, "optical_permittivity": 2.962}, "standard_errors_of_sampling": {"electron_barrier_ev": 0.116, "hole_barrier_ev": 0.115, "insulator_gap_ev": 0.047, "density_g_cm3": 0.04, "optical_permittivity": 0.028}, "standard_deviation_between_stacks_ev": 0.296, "with_the_glass_edges_from": {"r2scan": {"electron_barrier_ev": 2.568, "hole_barrier_ev": 1.658}, "hse06": {"electron_barrier_ev": 3.017, "hole_barrier_ev": 2.406}, "dielectric_dependent_pbe0_at_rest": {"electron_barrier_ev": 3.654, "hole_barrier_ev": 3.35}}, "partly_crystallised_but_counted_with_the_rest": {"stacks": "0 of 10", "cells_of_the_glass": "0 of 6"}, "definitions": "The barrier for holes is the channel's valence edge less the insulator's, and that for electrons is the insulator's conduction edge less the channel's. By our own rule, the glass's valence edge passes over one filled level for every 20 anions, which in oxides usually puts it 0.2 to 0.7 eV under the highest, and with nitrogen can put it further. Its conduction edge passes over up to as many empty levels that are spread over fewer than ten atoms.", "run_times": ["r²SCAN and HSE06 on the channel's crystal in our DFT code (8 atoms): 44 s on 16 vCPUs (Intel Xeon).", "melt, quench and vibrations of the glass with PET-MAD, 6 runs (112 atoms): 1,949 to 2,708 s each on 4 vCPUs (AMD EPYC).", "r²SCAN relaxation of the glass in our DFT code, 6 runs (112 atoms): 209 to 543 s each on 16 vCPUs (AMD EPYC).", "levels of the glass in our DFT code, once with HSE06 and twice with dielectric-dependent PBE0, 6 runs (112 atoms): 307 to 638 s each on 16 vCPUs (AMD EPYC).", "melt and quench of the insulator on the channel with PET-MAD, 10 runs (230 atoms): 713 to 1,397 s each on 16 vCPUs (AMD EPYC).", "r²SCAN relaxation of the stack in our DFT code, 10 runs (230 atoms): 295 to 746 s each on 16 vCPUs (AMD EPYC, Intel Xeon)."]}